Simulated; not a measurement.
{"formula": "Mg2ZrSnO6", "space_group": "R3", "property": "Seebeck coefficient against doping and temperature", "of": {"carriers": "holes"}, "method": {"name": "Boltzmann equation at a constant relaxation time, on HSE06's bands with spin–orbit coupling, as our own script fitted them to its levels and r²SCAN's", "program": "The DFT code and BoltzTraP2 26.3.1", "known_error": "In our only tests with gaps over 1 eV in r²SCAN, on three oxides and TiCoSb, whose gaps reach 2.2 eV, it fell short of all 14 measured coefficients, typically by a third."}, "notes": ["BoltzTraP2 interpolated the bands from 217 k-points that symmetry leaves distinct, and misses further points near the edges by about 2 meV.", "Each mass is that of one parabolic band with as many holes and the same conductivity or Seebeck coefficient.", "The values without an axis are for grains of all orientations side by side.", "While one sign of carrier conducts, the coefficient depends on how the relaxation time changes with energy, and not on its length. The second set of values has scattering in proportion to the density of states, which in doped crystals missed measurements by more, nearly always falling short, and sometimes had the wrong sign.", "Doping only moves the Fermi level in the static crystal's bands, which is crude at 10²¹ per cm³. Phonon drag and polarons are left out, and whether the crystal can be so doped or so heated isn't calculated.", "The remaining notes are on the crystal's structure and ground state.", "The gap in r²SCAN is typically 20 to 30% too narrow, by our tests."], "caution": "Some of these results are doubtful; see the notes after them.", "values": {"net_doping_per_cm3": [1e+18, 1e+19, 1e+20, 1e+21], "seebeck_coefficient_microvolt_per_K": {"300 K": [819, 620, 422, 227], "600 K": [881, 682, 484, 286], "900 K": [912, 714, 516, 317]}, "seebeck_coefficient_with_scattering_by_density_of_states_microvolt_per_K": {"300 K": [760, 562, 365, 180], "600 K": [864, 666, 468, 274], "900 K": [910, 712, 514, 317]}, "seebeck_coefficient_by_axis_microvolt_per_K": {"a": {"300 K": [820, 621, 423, 228], "600 K": [877, 678, 480, 282], "900 K": [907, 708, 510, 311]}, "c": {"300 K": [817, 618, 420, 227], "600 K": [887, 689, 491, 293], "900 K": [921, 723, 525, 326]}}, "conductivity_over_relaxation_time_1e18_per_ohm_m_s": {"300 K": [0.0063, 0.063, 0.63, 5.8], "600 K": [0.0041, 0.041, 0.41, 4.0], "900 K": [0.0032, 0.032, 0.32, 3.2]}, "conductivity_over_relaxation_time_by_axis_1e18_per_ohm_m_s": {"a": {"300 K": [0.006, 0.06, 0.59, 5.6], "600 K": [0.0039, 0.039, 0.38, 3.7], "900 K": [0.003, 0.03, 0.3, 2.9]}, "c": {"300 K": [0.007, 0.07, 0.69, 6.4], "600 K": [0.0046, 0.046, 0.46, 4.5], "900 K": [0.0038, 0.038, 0.38, 3.7]}}, "fermi_level_below_the_valence_band_top_eV": {"300 K": [-0.19, -0.13, -0.07, -0.01], "600 K": [-0.44, -0.32, -0.2, -0.07], "900 K": [-0.69, -0.52, -0.34, -0.15]}, "conductivity_mass_in_electron_masses": {"300 K": [4.5, 4.5, 4.5, 4.8], "600 K": [6.8, 6.8, 6.9, 7.1], "900 K": [8.7, 8.7, 8.7, 8.9]}, "seebeck_mass_in_electron_masses": {"300 K": [12, 12, 12, 12], "600 K": [10, 10, 10, 9.8], "900 K": [8.5, 8.5, 8.5, 8.4]}, "highest_power_factor_over_relaxation_time_1e10_W_per_m_K2_s": {"300 K": 30, "600 K": 32, "900 K": 32}, "doping_at_that_power_factor_per_cm3": {"300 K": 1e+21, "600 K": 1e+21, "900 K": 1e+21}, "seebeck_coefficient_at_that_power_factor_microvolt_per_K": {"300 K": 227, "600 K": 286, "900 K": 317}, "gap_of_these_bands_eV": 5.82}, "structure": {"cell": {"a": 5.262, "c": 14.176}, "sites": [["Mg", "3a", 0, 0, 0], ["Mg", "3a", 0, 0, 0.4961], ["Zr", "3a", 0, 0, 0.2098], ["Sn", "3a", 0, 0, 0.7063], ["O", "9b", 0.0338, 0.3601, 0.7713], ["O", "9b", 0.0349, 0.6695, 0.2725]], "relaxed_in": "r²SCAN", "starting_structure": "a calculated one from the Alexandria database"}, "ground_state": {"method": "r²SCAN", "program": "dft", "energy_above_hull_meV_per_atom": 35, "magnetic_order": "none"}, "notes_on_the_results": {"notes": ["The bands are r²SCAN's, corrected by a fit to HSE06's own levels at 44 k-points. Near the edges the fit misses a point that is left out of it by about 4 meV, on average.", "The bands have a gap of 5.82 eV, against a gap of 4.80 eV in r²SCAN with spin–orbit coupling.", "Within 0.3 eV of their top, the valence bands have maxima at a point near k = (0.35, −0.24, 0.05) (6 valleys), at the zone-boundary point k = (0, 0, 1.5) (one valley), at the zone-boundary point k = (0, 0, 1.5) (one valley, 0.04 eV lower), at a point near k = (0.13, 0.08, 0.19) (6 valleys, in one spin–orbit branch, 0.08 eV lower) and further off at other points. Here k is in the reciprocal axes of the conventional cell. Valleys with a barrier of under 15 meV between them count as one. Where the coupling parts the spins, a valley that is named for a point may lie beside it.", "The highest power factor is sought among the dopings of 10¹⁷ to 10²¹ per cm³ that give the coefficient the carriers' own sign, and leave the Fermi level within 0.5 eV of the gap. At 300, 600 and 900 K it is still rising at one of those limits."]}, "run_times": {"this_property": ["r²SCAN+SOC single point with band energies, 6 runs (10 atoms, 98 k-points): from 7 s (bands at 8 k-points) to 23 s (bands at 86 k-points) on 16 vCPUs (Intel Xeon), summing to 91 s.", "Gaussian-process model of a hybrid's correction to the bands, 3 runs: 2 to 3 s each on 4 vCPUs (AMD EPYC), summing to 7 s.", "HSE06+SOC single point with band energies, 2 runs (10 atoms, 50 k-points, light settings): 1.7 min (bands at 15 k-points) and 3.0 min (bands at 19 k-points) on 16 vCPUs (Intel Xeon).", "BoltzTraP2, band interpolation and Boltzmann transport (10 atoms, 18 bands, 217 irreducible k-points): 12 s on 4 vCPUs (AMD EPYC).", "BoltzTraP2, band interpolation and search for valleys (10 atoms, 18 bands, 217 irreducible k-points): 5 s on 4 vCPUs (AMD EPYC).", "Together these used 1.7 vCPU-hours."]}}